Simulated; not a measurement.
{"material": "VNi₂Ga on SiGe(110)", "family": "metallic compounds on silicon and germanium", "design": {"semiconductor": "SiGe", "face": "(110)", "contact": "VNi2Ga"}, "name": "VNi₂Ga on SiGe(110)", "semiconductor": "SiGe", "semiconductor_face": "(110)", "contact": "VNi2Ga", "contact_structure": "relaxed from COD 1522462", "contact_space_group": "Fm-3m", "spin": "none, so any magnetic order is left out", "terminating_element": null, "segregated_element": null, "method": "Periodic cells of alternating semiconductor and contact, each with two interfaces and its own orientation of the contact, which takes the strain. The learned potential PET-MAD chose each cell's endings and arrangement. Our DFT code then relaxed all but the semiconductor's middle in r²SCAN (PAW, 480 eV). A barrier joins r²SCAN's Fermi level to the bulk's HSE06 band edges through the electrostatic potential in that middle, with spin–orbit coupling in the valence edge. It and the interface energy are means of the cell's two interfaces. The interface energy is against the bulk semiconductor and the strained contact, whose strain energy is the learned potential's, at the chemical potentials given, and against the pure element for any added atoms. A relaxation has settled once its forces are under 0.12 eV/Å and the next step promises under 0.03 eV, or once they are under 0.35 eV/Å and two steps have gained under 0.03 eV.", "check_against_measurements": {"summary": "This method failed its comparison with measurements on such contacts. Against published barriers of 12 compound contacts on Si and Ge, half of them sputtered nitrides and most with one reading, it was 0.30 eV off (root mean square). The difference between two contacts was 0.36 eV off, which is worse than the 0.26 eV of predicting none, and had the right sign in only 7 of 18 pairs that differ by 0.2 eV or more. Three of the nitrides, including the worst miss, had an amorphous layer at the interface, which the calculation lacks, but it fails without them too. SiGe and interface energies are unchecked. So these values are this method's, and aren't known to be a real contact's.", "properties": {}}, "notes": ["every interface is clean and at 0 K; the search lets the outer 3 to 4 Å of each crystal mix, which for a reactive metal can take up most or all of the contact, as that may be only 11 Å thick", "the search is short and can miss the lowest arrangement, and the barriers have no image lowering or band bending", "the k-mesh is shifted to leave out the zone's centre, so states at a band's very edge aren't sampled; a negative barrier means that the Fermi level lies in the band, and its size is rough", "VASP supplied the band edges' small steps from the k-mesh to the true extrema, and the spin–orbit shift", "SiGe is an ordered crystal, which stands for the alloy with equal parts"], "electron_barrier_eV": 0.52, "hole_barrier_eV": 0.51, "hse06_band_gap_eV": 1.03, "interface_energy_J_per_m2": 0.56, "values_are": "means over the cells", "cells_without_a_result": 0, "barrier_standard_error_eV": 0.17, "barrier_standard_error_is": "from these cells' scatter", "chemical_potentials_against_the_elements_eV": {"Si": 0.01, "Ge": 0.01, "V": -0.41, "Ni": -0.2, "Ga": -0.41}, "cells": [{"contact_face": "(100)", "contact_strains_percent": [2.4, -3.4], "area_angstrom2": 65.2, "formula": "Ga18Ge37Ni40Si38V16", "electron_barrier_eV": 0.69, "hole_barrier_eV": 0.35, "interface_energy_J_per_m2": 0.57, "k_mesh": [6, 2, 1], "largest_force_eV_per_angstrom": 0.059, "relaxation_settled": true, "thickest_mixed_layer_angstrom": 0.6, "contact_atoms": 74, "contact_atoms_over_3.6_angstrom_from_the_semiconductors": 45, "structure_from_the_learned_potential": {"lattice_angstrom": [[0.0, 5.545, 0.0], [-11.762, 0.0, 0.0], [4.912, 1.529, 37.205]], "species": ["Ni", "Ni", "Ni", "Ni", "Ni", "Ni", "Ni", "Ni", "V", "Ga", "Ga", "V", "V", "V", "Ga", "Ga", "Ni", "Ni", "Ni", "Ni", "Ni", "Ni", "Ni", "Ni", "Si", "Si", "Ge", "Si", "Ge", "Ga", "Ge", "Si", "Ge", "Ge", "Ge", "Si", "Si", "Ge", "Si", "Si", "Si", "Ge", "Ge", "Si", "Si", "Si", "Ge", "Ge", "Ge", "Si", "Si", "Si", "Ge", "Ge", "Ge", "Si", "Si", "Si", "Ge", "Ge", "Ge", "Si", "Si", "Si", "Ge", "Ge", "Ge", "Si", "Si", "Si", "Ge", "Ge", "Ge", "Si", "Si", "Si", "Ge", "Ge", "Ge", "Si", "Si", "Si", "Ge", "Ge", "Ge", "Ge", "Ge", "Si", "Si", "Ge", "Si", "Ge", "Ge", "Ge", "Si", "Ga", "Ge", "Si", "Si", "Si", "Si", "Ni", "Ni", "Ni", "Ni", "Ni", "Ni", "Ni", "Ni", "Ga", "Ga", "V", "V", "V", "V", "Ga", "Ga", "Ni", "Ni", "Ni", "Ni", "Ni", "Ni", "Ni", "Ni", "V", "V", "V", "V", "Ga", "Ga", "Ga", "Ga", "Ni", "Ni", "Ni", "Ni", "Ni", "Ni", "Ni", "Ni", "V", "V", "V", "V", "Ga", "Ga", "Ga", "Ga"], "cartesian_positions_angstrom": [[-4.509, 3.264, -16.37], [-4.502, 0.514, -16.346], [-7.25, 3.257, -16.321], [-7.254, 0.524, -16.307], [-1.391, 3.257, -16.167], [-10.399, 3.256, -16.144], [-1.4, 0.524, -16.155], [-10.394, 0.528, -16.142], [-8.792, 1.888, -14.9], [-8.701, 4.654, -14.92], [-3.076, 4.648, -14.928], [-2.987, 1.892, -14.887], [-5.872, 4.657, -14.848], [-0.021, 4.68, -14.749], [-5.851, 1.896, -14.839], [-0.037, 1.898, -14.574], [-10.107, 0.444, -13.474], [-1.697, 0.416, -13.422], [-10.152, 3.367, -13.421], [-1.632, 3.401, -13.362], [-7.322, 0.564, -13.32], [-7.383, 3.191, -13.316], [-4.437, 0.556, -13.257], [-4.385, 3.201, -13.245], [-8.961, 1.905, -12.146], [-2.807, 1.912, -12.114], [-11.73, 4.688, -12.126], [-5.912, 1.936, -12.015], [-5.926, 4.592, -11.925], [-8.748, 4.612, -11.847], [-3.074, 4.626, -11.84], [-11.75, 0.138, -9.936], [-9.698, 1.442, -9.818], [-2.031, 1.453, -9.809], [-5.894, 1.253, -9.715], [-7.891, 5.424, -9.722], [-3.866, 5.474, -9.689], [-11.752, 4.247, -7.944], [-5.884, 2.733, -7.832], [-9.823, 2.818, -7.871], [-1.924, 2.821, -7.863], [-7.835, 4.106, -7.77], [-3.921, 4.096, -7.777], [0.004, -0.005, -5.906], [-7.851, 0.012, -5.867], [-3.908, 0.008, -5.871], [-1.936, 1.399, -5.904], [-9.818, 1.402, -5.906], [-5.876, 1.37, -5.864], [-9.802, 2.772, -3.921], [-5.881, 2.772, -3.921], [-1.96, 2.772, -3.921], [0.0, 4.158, -3.921], [-7.841, 4.158, -3.921], [-3.921, 4.158, -3.921], [-7.841, 0.0, -1.96], [-3.921, 0.0, -1.96], [0.0, 0.0, -1.96], [-9.802, 1.386, -1.96], [-5.881, 1.386, -1.96], [-1.96, 1.386, -1.96], [-5.881, 2.772, 0.0], [-1.96, 2.772, 0.0], [-9.802, 2.772, 0.0], [-7.841, 4.158, 0.0], [-3.921, 4.158, 0.0], [0.0, 4.158, 0.0], [-3.921, 0.0, 1.96], [0.0, 0.0, 1.96], [-7.841, 0.0, 1.96], [-5.881, 1.386, 1.96], [-1.96, 1.386, 1.96], [-9.802, 1.386, 1.96], [-1.96, 2.772, 3.921], [-9.802, 2.772, 3.921], [-5.881, 2.772, 3.921], [-3.921, 4.158, 3.921], [0.0, 4.158, 3.921], [-7.841, 4.158, 3.921], [0.017, 0.052, 5.829], [-7.858, 0.036, 5.848], [-3.931, -0.054, 5.957], [-1.983, 1.338, 5.836], [-9.794, 1.444, 5.979], [-5.872, 1.345, 5.84], [-11.77, 4.16, 7.693], [-7.822, 4.2, 7.767], [-1.954, 2.738, 7.746], [-5.907, 2.724, 7.769], [-3.932, 4.033, 7.932], [-9.794, 2.892, 7.996], [-0.112, 5.354, 9.818], [-1.842, 1.528, 9.807], [-6.025, 1.468, 9.808], [-7.714, 5.313, 9.899], [-9.799, 3.042, 10.494], [-3.901, 3.827, 10.575], [-9.775, 0.565, 10.964], [-3.911, 0.729, 11.001], [-6.877, 3.409, 11.147], [-0.972, 3.432, 11.168], [-5.187, 2.225, 12.072], [-8.489, 4.668, 12.101], [-11.075, 4.656, 12.107], [-2.608, 2.182, 12.141], [-8.493, 2.071, 12.322], [-11.112, 2.068, 12.324], [-5.244, 4.763, 12.356], [-2.589, 4.762, 12.367], [-6.863, 0.659, 13.473], [-0.958, 0.649, 13.51], [-0.956, 3.417, 13.704], [-6.862, 3.413, 13.688], [-9.804, 0.578, 13.733], [-3.926, 0.726, 13.736], [-9.8, 3.44, 13.844], [-3.921, 3.395, 13.864], [-2.346, 4.866, 15.085], [-5.502, 4.874, 15.069], [-11.355, 1.975, 15.119], [-8.23, 1.972, 15.085], [-11.376, 4.85, 15.183], [-8.207, 4.852, 15.136], [-2.325, 1.989, 15.164], [-5.518, 1.984, 15.153], [-3.942, 3.427, 16.552], [-0.983, 0.647, 16.671], [-9.77, 3.414, 16.554], [-6.859, 0.646, 16.664], [-0.982, 3.422, 16.634], [-9.774, 0.652, 16.542], [-6.854, 3.424, 16.616], [-3.932, 0.636, 16.526], [-2.576, 4.795, 18.051], [-11.154, 2.045, 18.043], [-8.367, 4.799, 18.043], [-5.333, 2.038, 18.033], [-11.152, 4.792, 18.041], [-8.364, 2.038, 18.045], [-5.336, 4.805, 18.052], [-2.579, 2.047, 18.036], [-3.961, 0.651, 19.532], [-0.982, 3.417, 19.37], [-9.75, 0.646, 19.516], [-6.854, 3.419, 19.479], [-0.988, 0.652, 19.385], [-9.742, 3.417, 19.552], [-6.851, 0.652, 19.511], [-3.967, 3.417, 19.569]]}, "structure_relaxed_in_r2scan": {"lattice_angstrom": [[0.0, 5.545, 0.0], [-11.762, 0.0, 0.0], [4.896, 1.535, 37.228]], "species": ["Ni", "Ni", "Ni", "Ni", "Ni", "Ni", "Ni", "Ni", "V", "Ga", "Ga", "V", "V", "V", "Ga", "Ga", "Ni", "Ni", "Ni", "Ni", "Ni", "Ni", "Ni", "Ni", "Si", "Si", "Ge", "Si", "Ge", "Ga", "Ge", "Si", "Ge", "Ge", "Ge", "Si", "Si", "Ge", "Si", "Si", "Si", "Ge", "Ge", "Si", "Si", "Si", "Ge", "Ge", "Ge", "Si", "Si", "Si", "Ge", "Ge", "Ge", "Si", "Si", "Si", "Ge", "Ge", "Ge", "Si", "Si", "Si", "Ge", "Ge", "Ge", "Si", "Si", "Si", "Ge", "Ge", "Ge", "Si", "Si", "Si", "Ge", "Ge", "Ge", "Si", "Si", "Si", "Ge", "Ge", "Ge", "Ge", "Ge", "Si", "Si", "Ge", "Si", "Ge", "Ge", "Ge", "Si", "Ga", "Ge", "Si", "Si", "Si", "Si", "Ni", "Ni", "Ni", "Ni", "Ni", "Ni", "Ni", "Ni", "Ga", "Ga", "V", "V", "V", "V", "Ga", "Ga", "Ni", "Ni", "Ni", "Ni", "Ni", "Ni", "Ni", "Ni", "V", "V", "V", "V", "Ga", "Ga", "Ga", "Ga", "Ni", "Ni", "Ni", "Ni", "Ni", "Ni", "Ni", "Ni", "V", "V", "V", "V", "Ga", "Ga", "Ga", "Ga"], "cartesian_positions_angstrom": [[-4.498, 3.271, -16.371], [-4.488, 0.494, -16.339], [-7.224, 3.26, -16.288], [-7.22, 0.508, -16.27], [-1.417, 3.271, -16.15], [-10.336, 3.28, -16.128], [-1.427, 0.496, -16.159], [-10.331, 0.498, -16.139], [-8.753, 1.878, -14.823], [-8.66, 4.647, -14.873], [-3.078, 4.637, -14.897], [-2.993, 1.88, -14.836], [-5.842, 4.647, -14.78], [-0.006, 4.675, -14.747], [-5.821, 1.889, -14.828], [-0.014, 1.891, -14.628], [-10.131, 0.444, -13.483], [-1.64, 0.428, -13.439], [-10.171, 3.375, -13.416], [-1.577, 3.381, -13.382], [-7.279, 0.552, -13.287], [-7.331, 3.156, -13.274], [-4.426, 0.541, -13.232], [-4.384, 3.168, -13.217], [-8.969, 1.906, -12.143], [-2.782, 1.912, -12.111], [-11.722, 4.693, -12.122], [-5.876, 1.917, -11.979], [-5.88, 4.557, -11.883], [-8.726, 4.591, -11.854], [-3.038, 4.601, -11.851], [-11.767, 0.139, -9.917], [-9.708, 1.455, -9.824], [-2.075, 1.433, -9.807], [-5.919, 1.257, -9.681], [-7.917, 5.425, -9.705], [-3.914, 5.443, -9.692], [-11.77, 4.248, -7.933], [-5.904, 2.74, -7.803], [-9.836, 2.82, -7.861], [-1.946, 2.819, -7.864], [-7.853, 4.11, -7.758], [-3.942, 4.092, -7.768], [-0.01, -0.003, -5.899], [-7.862, 0.014, -5.862], [-3.917, 0.01, -5.872], [-1.946, 1.401, -5.905], [-9.834, 1.4, -5.903], [-5.89, 1.367, -5.857], [-9.802, 2.772, -3.921], [-5.881, 2.772, -3.921], [-1.96, 2.772, -3.921], [0.0, 4.158, -3.921], [-7.841, 4.158, -3.921], [-3.921, 4.158, -3.921], [-7.841, 0.0, -1.96], [-3.921, 0.0, -1.96], [0.0, 0.0, -1.96], [-9.802, 1.386, -1.96], [-5.881, 1.386, -1.96], [-1.96, 1.386, -1.96], [-5.881, 2.772, 0.0], [-1.96, 2.772, 0.0], [-9.802, 2.772, 0.0], [-7.841, 4.158, 0.0], [-3.921, 4.158, 0.0], [0.0, 4.158, 0.0], [-3.921, 0.0, 1.96], [0.0, 0.0, 1.96], [-7.841, 0.0, 1.96], [-5.881, 1.386, 1.96], [-1.96, 1.386, 1.96], [-9.802, 1.386, 1.96], [-1.96, 2.772, 3.921], [-9.802, 2.772, 3.921], [-5.881, 2.772, 3.921], [-3.921, 4.158, 3.921], [0.0, 4.158, 3.921], [-7.841, 4.158, 3.921], [0.017, 0.046, 5.825], [-7.855, 0.035, 5.838], [-3.93, -0.039, 5.952], [-1.981, 1.343, 5.826], [-9.795, 1.435, 5.98], [-5.872, 1.354, 5.831], [-11.777, 4.158, 7.693], [-7.824, 4.2, 7.755], [-1.949, 2.736, 7.736], [-5.916, 2.727, 7.756], [-3.933, 4.04, 7.944], [-9.796, 2.891, 7.991], [-0.106, 5.36, 9.811], [-1.825, 1.519, 9.783], [-6.04, 1.457, 9.78], [-7.716, 5.312, 9.878], [-9.806, 3.072, 10.522], [-3.909, 3.74, 10.602], [-9.774, 0.588, 10.931], [-3.912, 0.694, 10.927], [-6.875, 3.397, 11.124], [-0.946, 3.401, 11.158], [-5.213, 2.17, 12.046], [-8.485, 4.664, 12.044], [-11.088, 4.672, 12.072], [-2.613, 2.162, 12.075], [-8.483, 2.081, 12.338], [-11.109, 2.073, 12.346], [-5.242, 4.75, 12.316], [-2.574, 4.751, 12.324], [-6.863, 0.642, 13.463], [-0.961, 0.64, 13.505], [-0.962, 3.416, 13.702], [-6.86, 3.417, 13.673], [-9.795, 0.566, 13.724], [-3.914, 0.714, 13.723], [-9.801, 3.46, 13.838], [-3.91, 3.38, 13.834], [-2.351, 4.871, 15.074], [-5.49, 4.874, 15.038], [-11.354, 1.966, 15.088], [-8.22, 1.969, 15.051], [-11.371, 4.844, 15.212], [-8.2, 4.84, 15.161], [-2.333, 1.981, 15.174], [-5.509, 1.98, 15.134], [-3.954, 3.413, 16.56], [-0.984, 0.644, 16.653], [-9.758, 3.422, 16.57], [-6.842, 0.644, 16.636], [-0.987, 3.413, 16.632], [-9.757, 0.665, 16.554], [-6.836, 3.414, 16.617], [-3.948, 0.626, 16.543], [-2.584, 4.774, 18.055], [-11.149, 2.052, 18.05], [-8.331, 4.785, 18.053], [-5.346, 2.043, 18.075], [-11.152, 4.777, 18.033], [-8.325, 2.045, 18.084], [-5.351, 4.794, 18.098], [-2.592, 2.061, 18.035], [-3.934, 0.645, 19.554], [-0.986, 3.415, 19.396], [-9.764, 0.64, 19.514], [-6.851, 3.42, 19.564], [-0.998, 0.651, 19.39], [-9.749, 3.421, 19.572], [-6.849, 0.647, 19.553], [-3.949, 3.412, 19.614]]}}, {"contact_face": "(110)", "contact_strains_percent": [-3.4, -3.4], "area_angstrom2": 43.5, "formula": "Ga12Ge26Ni26Si24V14", "electron_barrier_eV": 0.36, "hole_barrier_eV": 0.68, "interface_energy_J_per_m2": 0.54, "k_mesh": [4, 4, 1], "largest_force_eV_per_angstrom": 0.035, "relaxation_settled": true, "thickest_mixed_layer_angstrom": 0.1, "contact_atoms": 52, "contact_atoms_over_3.6_angstrom_from_the_semiconductors": 34, "structure_from_the_learned_potential": {"lattice_angstrom": [[3.921, 5.545, 0.0], [-3.921, 5.545, 0.0], [-0.019, 3.981, 38.21]], "species": ["Ga", "Ga", "V", "V", "Ni", "Ni", "Ni", "Ni", "Ni", "Ni", "Ni", "Ni", "Ga", "Ga", "V", "V", "Si", "Si", "Ge", "Ge", "Ge", "Ge", "Si", "Si", "Si", "Si", "Ge", "Ge", "Si", "Si", "Ge", "Ge", "Si", "Si", "Ge", "Ge", "Si", "Si", "Ge", "Ge", "Si", "Si", "Ge", "Ge", "Si", "Si", "Ge", "Ge", "Si", "Si", "Ge", "Ge", "Si", "Si", "Ge", "Ge", "Ge", "Ge", "Si", "Si", "Si", "Si", "Ge", "Ge", "V", "V", "Ge", "Ge", "Ni", "Ni", "V", "Ni", "Ni", "V", "Ga", "Ga", "Ni", "Ni", "V", "V", "Ni", "Ni", "Ni", "Ni", "Ga", "Ga", "V", "V", "Ni", "Ni", "Ni", "Ni", "Ga", "Ga", "V", "V", "Ni", "Ni", "Ni", "Ni", "Ga", "Ga"], "cartesian_positions_angstrom": [[1.971, 2.954, -16.134], [-1.95, 2.954, -16.134], [-1.95, 5.742, -16.063], [1.972, 5.742, -16.063], [0.011, 4.342, -15.822], [0.011, 9.886, -15.822], [0.011, 7.165, -15.777], [0.011, 1.621, -15.777], [1.972, 4.323, -14.135], [-1.949, 4.323, -14.135], [-1.949, 7.161, -14.047], [1.971, 7.161, -14.047], [0.011, 5.773, -13.777], [0.011, 0.229, -13.778], [0.01, 3.007, -13.677], [0.01, 8.551, -13.678], [-1.947, 8.178, -12.016], [1.974, 8.178, -12.015], [0.014, 4.235, -11.643], [0.014, 9.78, -11.644], [1.971, 6.964, -9.891], [-1.953, 6.965, -9.892], [0.008, 5.593, -9.736], [0.009, 11.135, -9.735], [1.964, 8.311, -7.885], [-1.955, 8.31, -7.886], [0.006, 9.694, -7.816], [0.007, 4.148, -7.821], [-3.918, 5.553, -5.873], [0.002, 5.551, -5.875], [-1.955, 6.938, -5.899], [1.963, 6.937, -5.899], [-1.96, 8.317, -3.921], [-1.96, 2.772, -3.921], [0.0, 9.703, -3.921], [0.0, 4.158, -3.921], [0.0, 0.0, -1.96], [0.0, 5.545, -1.96], [-1.96, 6.931, -1.96], [1.96, 6.931, -1.96], [-1.96, 8.317, 0.0], [-1.96, 2.772, 0.0], [0.0, 9.703, 0.0], [0.0, 4.158, 0.0], [-3.921, 5.545, 1.96], [0.0, 5.545, 1.96], [-1.96, 6.931, 1.96], [1.96, 6.931, 1.96], [1.96, 2.772, 3.921], [-1.96, 2.772, 3.921], [0.0, 9.703, 3.921], [0.0, 4.158, 3.921], [-3.924, 5.547, 5.886], [-0.004, 5.547, 5.886], [-1.962, 6.93, 5.884], [1.958, 6.93, 5.884], [-0.004, 4.119, 7.826], [-0.004, 9.664, 7.826], [1.955, 8.291, 7.866], [-1.966, 8.291, 7.865], [-0.006, 11.03, 9.792], [-0.006, 5.485, 9.792], [1.955, 6.986, 9.863], [-1.966, 6.986, 9.863], [-0.008, 1.353, 11.77], [-0.008, 6.898, 11.77], [-0.008, 4.13, 11.845], [-0.008, 9.675, 11.845], [1.953, 8.307, 11.788], [-1.968, 8.307, 11.788], [-1.968, 4.169, 13.718], [-0.008, 11.064, 13.856], [-0.008, 5.52, 13.856], [1.952, 4.169, 13.718], [-1.968, 6.889, 13.748], [1.952, 6.889, 13.748], [-0.008, 2.72, 14.018], [-0.008, 8.264, 14.018], [-0.008, 6.924, 16.002], [-0.008, 1.38, 16.002], [-1.967, 5.548, 15.795], [1.954, 5.548, 15.795], [-1.967, 8.327, 15.753], [1.953, 8.327, 15.753], [-0.007, 9.713, 16.01], [-0.007, 4.168, 16.01], [-1.968, 4.164, 17.936], [1.952, 4.164, 17.936], [-0.008, 8.343, 18.168], [-0.008, 2.799, 18.168], [-0.008, 11.082, 18.173], [-0.008, 5.537, 18.173], [-1.968, 6.945, 17.914], [1.952, 6.945, 17.914], [-0.009, 6.936, 20.194], [-0.009, 1.391, 20.194], [-1.968, 5.549, 19.95], [1.952, 5.549, 19.95], [-1.968, 8.328, 19.974], [1.952, 8.328, 19.974], [-0.008, 9.718, 20.258], [-0.008, 4.173, 20.258]]}, "structure_relaxed_in_r2scan": {"lattice_angstrom": [[3.921, 5.545, 0.0], [-3.921, 5.545, 0.0], [-0.017, 3.951, 38.188]], "species": ["Ga", "Ga", "V", "V", "Ni", "Ni", "Ni", "Ni", "Ni", "Ni", "Ni", "Ni", "Ga", "Ga", "V", "V", "Si", "Si", "Ge", "Ge", "Ge", "Ge", "Si", "Si", "Si", "Si", "Ge", "Ge", "Si", "Si", "Ge", "Ge", "Si", "Si", "Ge", "Ge", "Si", "Si", "Ge", "Ge", "Si", "Si", "Ge", "Ge", "Si", "Si", "Ge", "Ge", "Si", "Si", "Ge", "Ge", "Si", "Si", "Ge", "Ge", "Ge", "Ge", "Si", "Si", "Si", "Si", "Ge", "Ge", "V", "V", "Ge", "Ge", "Ni", "Ni", "V", "Ni", "Ni", "V", "Ga", "Ga", "Ni", "Ni", "V", "V", "Ni", "Ni", "Ni", "Ni", "Ga", "Ga", "V", "V", "Ni", "Ni", "Ni", "Ni", "Ga", "Ga", "V", "V", "Ni", "Ni", "Ni", "Ni", "Ga", "Ga"], "cartesian_positions_angstrom": [[1.97, 2.957, -16.111], [-1.951, 2.957, -16.111], [-1.951, 5.764, -16.007], [1.97, 5.764, -16.007], [0.009, 4.372, -15.842], [0.009, 9.916, -15.842], [0.01, 7.166, -15.764], [0.01, 1.622, -15.764], [1.969, 4.332, -14.144], [-1.951, 4.332, -14.144], [-1.951, 7.186, -13.978], [1.969, 7.186, -13.978], [0.009, 5.775, -13.762], [0.009, 0.23, -13.762], [0.009, 3.025, -13.713], [0.009, 8.569, -13.713], [-1.953, 8.202, -11.95], [1.968, 8.202, -11.95], [0.007, 4.193, -11.617], [0.007, 9.738, -11.617], [1.966, 6.953, -9.866], [-1.955, 6.953, -9.866], [0.006, 5.582, -9.714], [0.006, 11.126, -9.714], [1.964, 8.304, -7.869], [-1.956, 8.304, -7.869], [0.004, 9.691, -7.81], [0.004, 4.146, -7.81], [-3.918, 5.543, -5.87], [0.002, 5.543, -5.87], [-1.958, 6.935, -5.891], [1.963, 6.935, -5.891], [-1.96, 8.317, -3.921], [-1.96, 2.772, -3.921], [0.0, 9.703, -3.921], [0.0, 4.158, -3.921], [0.0, 0.0, -1.96], [0.0, 5.545, -1.96], [-1.96, 6.931, -1.96], [1.96, 6.931, -1.96], [-1.96, 8.317, 0.0], [-1.96, 2.772, 0.0], [0.0, 9.703, 0.0], [0.0, 4.158, 0.0], [-3.921, 5.545, 1.96], [0.0, 5.545, 1.96], [-1.96, 6.931, 1.96], [1.96, 6.931, 1.96], [1.96, 2.772, 3.921], [-1.96, 2.772, 3.921], [0.0, 9.703, 3.921], [0.0, 4.158, 3.921], [-3.922, 5.548, 5.876], [-0.001, 5.548, 5.876], [-1.962, 6.935, 5.876], [1.959, 6.935, 5.876], [-0.002, 4.131, 7.812], [-0.002, 9.676, 7.813], [1.958, 8.303, 7.839], [-1.963, 8.303, 7.839], [-0.004, 11.068, 9.761], [-0.004, 5.523, 9.761], [1.956, 6.998, 9.822], [-1.964, 6.998, 9.822], [-0.005, 1.394, 11.749], [-0.005, 6.939, 11.749], [-0.005, 4.142, 11.827], [-0.005, 9.686, 11.827], [1.956, 8.308, 11.754], [-1.965, 8.308, 11.754], [-1.966, 4.124, 13.725], [-0.006, 11.049, 13.819], [-0.006, 5.505, 13.819], [1.955, 4.124, 13.725], [-1.966, 6.889, 13.719], [1.955, 6.889, 13.719], [-0.006, 2.731, 14.063], [-0.006, 8.276, 14.063], [-0.006, 6.914, 15.968], [-0.006, 1.37, 15.968], [-1.966, 5.569, 15.793], [1.954, 5.569, 15.793], [-1.966, 8.29, 15.786], [1.954, 8.29, 15.786], [-0.006, 9.722, 15.998], [-0.006, 4.177, 15.998], [-1.968, 4.165, 17.966], [1.953, 4.165, 17.966], [-0.008, 8.343, 18.142], [-0.008, 2.798, 18.142], [-0.007, 11.056, 18.154], [-0.007, 5.512, 18.155], [-1.968, 6.936, 17.924], [1.953, 6.936, 17.924], [-0.008, 6.915, 20.162], [-0.008, 1.37, 20.162], [-1.968, 5.55, 19.956], [1.953, 5.55, 19.956], [-1.968, 8.307, 19.998], [1.953, 8.307, 19.998], [-0.008, 9.706, 20.244], [-0.008, 4.161, 20.244]]}}], "notes_on_the_results": {"notes": ["the chemical potentials given are in the middle of the range that the two crystals allow; the search could add or remove atoms at those, as if from a reservoir, and the interface energy includes what that gained; had the two crystals been their only source, with pure elements left over, the same cells would give about 0.8 J/m², or less if those elements reacted in turn"]}, "run_times": ["structure search with the learned potential PET-MAD, 3 runs (102 to 164 atoms): 418 to 765 s each on 16 vCPUs (AMD EPYC).", "r²SCAN relaxation in our DFT code, 2 runs (102 to 149 atoms): 93 to 407 s each on 16 vCPUs (AMD EPYC, Intel Xeon).", "r²SCAN single point in our DFT code (149 atoms): 1,392 s on 16 vCPUs (Intel Xeon).", "r²SCAN single point in our DFT code (102 atoms): 157 s on 16 vCPUs (Intel Xeon)."]}